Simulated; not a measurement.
{"formula": "Na3Tm2InSe6", "space_group": "C2/m", "property": "point defect", "of": {"defect": "Na on Tm's site"}, "method": {"name": "HSE06 supercell at one k-point, with the atoms held where r²SCAN+rVV10 left them after a search in PBEsol, and corrected for its size", "program": "VASP 6.6.1, with our DFT code for the band gap and the permittivities, and pydefect 0.10.1 for the correction", "known_error": "This sort of defect wasn't checked systematically, but donors' levels deeper than 0.1 eV were 0.3 eV from measured ones on average, and anion vacancies' 0.5 eV; it binds localised holes less deeply than our study in r²SCAN, by up to 2 eV in the widest gaps."}, "notes": ["Charges from +2 to −2 were calculated, in a supercell of 48 atoms whose images lie 10.8 Å apart. There, at one mean-value k-point, away from Γ, VASP relaxed 14 defect structures with PBEsol, and then, with r²SCAN+rVV10, the best at each charge that the defect held. A relaxation stops, often at its first step in the second functional, once it is predicted to gain under 4 meV more in the first or 8 meV in the second, and that gain is counted. One that runs out of steps may have up to 50 meV left. The size correction (after Kumagai and Oba) uses a static permittivity of 9.2 to 16.6 by axis.", "This Na has no valence electron left to give once the defect's charge is −2, so at 0 the further holes are on the host's atoms. Only the nearest neighbours are listed, so longer bonds may be left out.", "The remaining notes are on the crystal's structure and ground state.", "Tm is calculated as trivalent, with its 4f electrons held in the core, so their moment and levels are left out. Its PAW file is pslibrary's, regenerated with an added f projector that was set by agreement with VASP.", "Tm's empty 4f level may really lie below the conduction band, and narrow the gap.", "The gap in r²SCAN+rVV10 is typically 20 to 30% too narrow, by our tests."], "values": {"host_band_gap_eV": 2.21, "stable_charges": [0, -2], "transition_levels": [{"charges": "0/-2", "above_valence_band_eV": 0.53, "below_conduction_band_eV": 1.68}]}, "structure": {"cell": {"a": 6.973, "b": 12.076, "c": 7.272, "beta": 108.61}, "sites": [["Na", "2a", 0, 0, 0], ["Na", "4g", 0, 0.3342, 0], ["Tm", "4h", 0, 0.1667, 0.5], ["In", "2d", 0, 0.5, 0.5], ["Se", "4i", 0.247, 0, 0.7281], ["Se", "8j", 0.2409, 0.3353, 0.7289]], "relaxed_in": "r²SCAN+rVV10", "starting_structure": "a calculated one from the Alexandria database"}, "ground_state": {"method": "r²SCAN+rVV10", "program": "our DFT code", "energy_above_hull_meV_per_atom": 19, "magnetic_order_without_4f_moments": "none"}, "notes_on_the_results": {"notes": ["VASP then ran HSE06 on three of the defect's structures and on the perfect cell, with the atoms held. Those are the states that were stable in r²SCAN or might become so, and the hybrid hasn't tested any other charge. The valence-band top is the perfect cell's highest level, moved by r²SCAN's step from its k-point to the true top, and the gap of 2.2 eV is HSE06's by our DFT code. The 4f electrons of Tm are held in the core, so any band edge, level or trapping that they would bring is left out.", "As the Fermi level rises through the gap, the defect's charge goes from 0 to −2. (0/−2) lies 0.53 eV above the valence-band top and 1.68 eV below the conduction-band bottom. It takes more than one electron at once (negative U), and there the charge −1 lies 0.12 eV higher. No positive state was found to be stable in the gap.", "Counting from the valence-band top, the study from r²SCAN+rVV10's energies, in the same gap, has (0/−1) unsettled at 0.02 eV; (−1/−2) at 0.70 eV. That study's energy at a charge of −1 isn't plain r²SCAN's, whose self-interaction tends to spread a carrier. The trapped hole's energy is taken from its orbital, as calculated in the same structure without that carrier.", "At a charge of −2, it has 6 Se at 2.93 to 2.96 Å, where Tm had 6 Se at 2.82 Å. At a charge of 0, it has 6 Se at 2.73 to 3.00 Å, where Tm had 6 Se at 2.82 Å, and lies 0.5 Å off the site, and 2 Se atoms have moved 0.7 Å off their sites, and two Se have formed a bond of 2.49 Å.", "With self-interaction taken out, the study in r²SCAN traps a hole 0.70 eV from the valence-band top, at a charge of −1. Methods can differ by half an eV or more on such a carrier, even on one structure."]}, "run_times": {"this_property": ["Our DFT code, r²SCAN single point, 2 runs (12 atoms): 21 s (32 k-points) and 47 s (135 k-points) on 4 vCPUs (Intel Xeon).", "Our DFT code, r²SCAN single point with band energies (12 atoms, 32 k-points, bands at 84 k-points): 12 s on 16 vCPUs (AMD EPYC).", "Our DFT code, r²SCAN single point with band energies, 3 runs (12 atoms): from 13 s (32 k-points, bands at 11 k-points) to 25 s (84 k-points, bands at 4 k-points) on 4 vCPUs (Intel Xeon), summing to 57 s.", "Our DFT code, HSE06 single point with band energies (12 atoms, 36 k-points, bands at 2 k-points): 97 s on 16 vCPUs (AMD EPYC).", "Our DFT code, r²SCAN DFPT Γ-point phonons, permittivity and Born charges with their ground state (12 atoms, 60 k-points, 320-point k-mesh for the field's response in a reduced basis): 15 min on 16 vCPUs (Intel Xeon).", "pydefect, finite-size charge corrections, 18 runs: 1 to 3 s each on 4 vCPUs (AMD EPYC), summing to 35 s.", "Its runs, timed or not, include those on the perfect crystal, and the semilocal search for the defect's structures."]}}